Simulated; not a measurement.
{"formula": "Ni4Cu", "space_group": "Immm", "property": "electric field gradients and quadrupole couplings", "method": {"name": "r²SCAN", "program": "our DFT code", "known_error": "In our tests on 74 crystals, none a known magnet or with a U, 83 quadrupole couplings lay typically 10% from the measured ones, but small ones can be far off, and in four salts with nearly degenerate d orbitals Fe's Mössbauer splittings were mostly 1.6 to 3 times too large."}, "notes": ["The gradients are for atoms at rest. Vzz is the tensor's principal value of largest size. A coupling is the size of eQVzz/h, for the isotope's tabulated quadrupole moment Q (Stone, IAEA, INDC(NDS)-0833, 2021). A site's number counts its element's sites in the structure's order.", "The gradients are those of the magnetic state, whose order, uneven filling of the orbitals or slight distortion can give a site a gradient or an asymmetry that the structure's symmetry forbids. Where it makes a site's atoms differ, the largest is given. An NQR line leaves out the hyperfine field of that order, which would split it.", "The remaining notes are on the crystal's structure and ground state.", "r²SCAN can give a metal moments that are too large, or that the real one lacks, and can choose the wrong order."], "caution": "Some of these results are doubtful; see the notes after them.", "values": {"sites": {"Ni1": {"Vzz_1e21_V_per_m2": -1.16, "asymmetry": 0.29, "isotope": "61Ni", "quadrupole_coupling_size_MHz": 4.53, "highest_NQR_line_MHz": 2.3}, "Ni2": {"Vzz_1e21_V_per_m2": 0.59, "asymmetry": 0.02, "isotope": "61Ni", "quadrupole_coupling_size_MHz": 2.3, "highest_NQR_line_MHz": 1.15}, "Cu": {"Vzz_1e21_V_per_m2": 0.53, "asymmetry": 0.7, "Vzz_axis": "along a (towards a neighbouring Cu)", "isotope": "63Cu", "quadrupole_coupling_size_MHz": 2.81, "highest_NQR_line_MHz": 1.51}}}, "structure": {"cell": {"a": 2.469, "b": 3.49, "c": 12.376}, "sites": [["Ni", "4i", 0, 0, 0.2009], ["Ni", "4i", 0, 0, 0.3979], ["Cu", "2a", 0, 0, 0]], "relaxed_in": "r²SCAN", "starting_structure": "a calculated one from the Alexandria database"}, "ground_state": {"method": "r²SCAN", "program": "our DFT code", "energy_above_hull_meV_per_atom": 35, "magnetic_order": "ferromagnetic"}, "notes_on_the_results": {"notes": ["By Löwdin's projections, Cu's d orbitals hold 9.75 electrons, and dxy + dx²−y² − (dxz + dyz)/2 − dz² is −0.01, with z along the axis of Vzz. These counts move charge from anions to cations, so they compare only between sites with like neighbours, and to about 0.03 electron. A positive imbalance makes Vzz more positive, but uneven p orbitals, which aren't counted, often outweigh it.", "The gradient at Ni1 and Ni2 is less sure than the known error says. In our repeats of gradients over 0.3 × 10²¹ V/m² that passed our other checks, our DFT code's and VASP's sizes differed by over a quarter at 17 of 48 sites of Ni and 12 of 44 of Ir, against 4% of all others.", "At Ni1 and Ni2, a coarser mesh of k-points may change the gradient by up to a quarter, or by 0.04 × 10²¹ V/m² where it is small."]}, "run_times": {"this_property": ["Our DFT code, r²SCAN single point with electric field gradients, 2 runs (5 atoms, spin-polarised): 57 s (7,500 k-points) and 67 s (3,840 k-points) on 16 vCPUs (AMD EPYC).", "Our DFT code, r²SCAN single point (5 atoms, 1,620 k-points, spin-polarised): 73 s on 4 vCPUs (AMD EPYC).", "Together these used 38 vCPU-minutes."]}}